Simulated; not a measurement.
{"formula": "EuRh6Si4", "space_group": "P-6m2", "property": "optical response and colour of a metal", "method": {"name": "r²SCAN", "program": "dft", "known_error": "In our tests on 21 metals, its reflectance near 633 nm missed the measured one by 4 percentage points in the median, but by 19 to 28 in copper, TiN and AuAl₂, and in an earlier test by 38 in VN."}, "notes": ["The spectrum is that of independent particles, without local fields or spin–orbit coupling. The free electrons' damping isn't calculated, but taken as 0.1 eV. The transitions between bands are smeared by 0.1 eV, and their lifetimes, which would smooth peaks and dips, are left out.", "A reflectance is a flat surface's at normal incidence, and the colour is that of its mirror reflection in daylight. They and ε are means over polarisations. The film is free-standing and has that mean ε, and the sunlight is AM1.5G. The sphere is far smaller than the wavelength, and a value for a range is a mean over photon energy.", "These are the figures of the magnetic order that is given, and can change much with that order. The plasma energy and colour can be far off if the moments are false. r²SCAN misplaces the f levels of Eu, so the transitions from or to them are unreliable.", "The lowest plasmon is taken as the first energy at which ε₁ rises through zero with an ε₂ under 2, or under 5 if that zero is sharp. The strongest peak of energy loss can lie far higher. Over 8 eV ε₁ often grazes zero, so the plasmon can be many eV wide, and another zero could have counted. Its energy hasn't been tested against measurement.", "The remaining notes are on the crystal's structure and ground state.", "r²SCAN puts Eu's filled 4f levels too high, which narrows the gap of a compound of divalent Eu or closes it, and its volume can be 5% too small. It also binds trivalent Eu too weakly, by about 0.6 eV for each Eu atom beyond its usual error, in our test against measurement.", "r²SCAN can choose the wrong magnetic order in a metal."], "caution": "The crystal's structure or ground state is in some doubt; see the notes after the results.", "values": {"unscreened_plasma_energy_of_free_electrons_eV": 3.04, "least_unscreened_plasma_energy_over_polarisations_eV": 2.95, "polarisation_of_plasmon_and_onset": "none, as they are those of the mean ε", "lowest_plasmon_eV": 18.51, "interband_onset_eV": null, "reflectance_percent": {"450 nm": 49, "550 nm": 55, "633 nm": 54, "650 nm": 54}, "permittivity_at_633_nm": {"ε1": 4.0, "ε2": 23}, "interband_ε2": {"0.5 eV": 41, "0.75 eV": 39, "1 eV": 33, "1.25 eV": 29, "1.5 eV": 24, "2 eV": 23, "3 eV": 14, "5 eV": 8.3}, "colour_CIELAB": {"L*": 78, "a*": -2, "b*": 5, "C*": 5}, "sunlight_absorbed_by_an_opaque_piece_percent": 45, "daylight_through_a_10_nm_film_percent": 21, "width_of_hyperbolic_range_eV": 0.0, "absorption_of_a_small_sphere_in_water_um2_per_um3": {"400 to 700 nm": 15, "700 to 1350 nm": 4.6}, "mean_interband_ε2_from_800_to_2500_nm": 33}, "structure": {"cell": {"a": 7, "c": 3.775}, "sites": [["Eu", "1a", 0, 0, 0], ["Rh", "3j", 0.5331, 0.4669, 0], ["Rh", "3k", 0.2002, 0.7998, 0.5], ["Si", "1c", "1/3", "2/3", 0], ["Si", "3k", 0.7977, 0.2023, 0.5]], "relaxed_in": "r²SCAN", "starting_structure": "a guess, made by putting other elements into another crystal's structure, and relaxing or resizing it with learned potentials"}, "ground_state": {"method": "r²SCAN", "program": "dft", "energy_above_hull_meV_per_atom": 0, "magnetic_order": "ferromagnetic", "kind_of_order_is_decided_in_this_method": false}, "notes_on_the_results": {"notes": ["The free electrons' plasma energy is 3.04 eV (2.9 across c and 3.2 along c). The mean ε₁ first rises through zero at 0.53 eV, but with an ε₂ of 46 that is too damped to count as a plasmon. The lowest zero that is sharp, or has little loss, is the plasmon at 18.51 eV.", "The mean ε₂ of the transitions between bands is already over 1 at 0.3 eV, the lowest energy that is looked at, so no onset is given. A clear window, in which it stays under 1 just above the plasmon, is looked for only where the plasmon lies under 5 eV.", "The absorption of a small sphere of it in water has no strong, clear peak between 0.5 and 5 eV, but rises to 48 μm² per μm³ by 5 eV. The sphere's plasmon needs ε₁ near −3.5 and a small ε₂.", "From 4.99 eV to 6.56 eV, ε₁ is negative for one polarisation and positive for another, and that is the widest of several such stretches. But to count as hyperbolic it has to be larger in size than ε₂ in both, and no such range is 0.05 eV wide. Within that stretch it comes nearest at 5.79 eV, where ε is 1.7 + 6.7i across c and −1.7 + 6.5i along c.", "The remaining notes are on the crystal's structure and ground state.", "The magnetic order is undecided, since the lowest states are too close to rank with confidence."]}, "run_times": {"this_property": ["r²SCAN single point with independent-particle optics (11 atoms, 686 k-points, 165 bands, k·p interpolation between the k-points, spin-polarised): 84 s on 16 vCPUs (Intel Xeon)."]}}